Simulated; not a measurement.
{"formula": "La2CuSn", "space_group": "P2_1/m", "property": "orbital make-up of the electronic states", "method": {"name": "r²SCAN, with Löwdin's projections of the states", "program": "our DFT code", "known_error": "In our tests on 61 crystals, our DFT code and VASP agreed within 0.05 eV on a centre and 1 point on a share nine times in ten, but another choice of orbitals often changes a share by 10 to 60% of itself, and typically moves a centre by 0.1 eV, or by 0.3 for an early metal's d and 0.7 for a metal's p."}, "notes": ["Our DFT code projects the states on free atoms' orbitals, made orthogonal by Löwdin's method, and our own script averages over energy, so counts and shares are approximate.", "A shell's centre is the mean energy of the middle 80% of its filled states, over all its element's atoms, and its marks are the means around their 10% and 90% points. Its count includes its share of the bonds, so a formally empty shell has one too.", "Energies are from the Fermi level, and states are counted down to −12 eV, or −17 for La 5d, Sn 5s and Sn 5p. A shell may have gaps between its marks, so its centre is a mean and needn't be a level. Weight in a distant band can pull a mark far out, and the centre too.", "Densities of states are of both spins, and are converged to about 5%, except beside narrow peaks and in dips. Those at the Fermi level are averaged over about 0.1 eV, so beside a steep edge they take in its tail.", "The rest of the states lies in shells that aren't named, such as most elements' outer s, or in no orbital, as between the atoms. Most metals' empty p shells aren't projected on, so their neighbours' counts and shares take in part of that weight.", "The d shell of La is wide enough to take in part of the neighbours' states, so its weight in the filled states and at the Fermi level can be too high.", "The f shell of La is empty in the free atom, so its count is mixed in from other states, and its weight in the filled states and at the Fermi level depends much on the projection.", "These states are calculated without spin–orbit coupling, which would split Sn 5p.", "The remaining notes are on the crystal's structure and ground state.", "r²SCAN can give a metal moments that are too large, or that the real one lacks, and can choose the wrong order."], "caution": "The crystal's structure or ground state is in some doubt; see the notes after the results.", "structure": {"cell": {"a": 6.502, "b": 4.452, "c": 8.574, "beta": 109.82}, "sites": [["La", "2e", 0.2077, 0.25, 0.4028], ["La", "2e", 0.2128, 0.25, 0.9483], ["Cu", "2e", 0.6165, 0.25, 0.7788], ["Sn", "2e", 0.6554, 0.25, 0.2926]], "relaxed_in": "r²SCAN", "starting_structure": "a calculated one from the Alexandria database"}, "values": {"filled_shells": {"La 5d": {"electrons_per_atom": 2.1, "centre_eV": -1.59, "lower_mark_eV": -4.7, "upper_mark_eV": -0.3}, "La 4f": {"electrons_per_atom": 0.1, "centre_eV": -1.26, "lower_mark_eV": -3.5, "upper_mark_eV": -0.2}, "Cu 3d": {"electrons_per_atom": 9.7, "centre_eV": -3.0, "lower_mark_eV": -3.2, "upper_mark_eV": -2.6}, "Sn 5s": {"electrons_per_atom": 1.4, "centre_eV": -7.28, "lower_mark_eV": -7.7, "upper_mark_eV": -4.5}, "Sn 5p": {"electrons_per_atom": 3.1, "centre_eV": -1.82, "lower_mark_eV": -3.7, "upper_mark_eV": -0.6}}, "states_at_the_fermi_level_per_eV_per_atom": 0.58, "mean_states_per_eV_per_atom_in_ranges_from_the_fermi_level": {"−1.5 to 0 eV": 0.85, "−0.3 to 0 eV": 0.51, "0 to 0.3 eV": 0.92, "0 to 1.5 eV": 0.92}, "shares_at_the_fermi_level_percent": {"La 5d": 67, "Sn 5p": 12, "La 4f": 6, "Cu 3d": 2, "Sn 5s": 1, "the rest": 12}, "states_at_the_fermi_level_per_eV_per_atom_of_its_element": {"La 5d": 0.78, "La 4f": 0.065, "Cu 3d": 0.053, "Sn 5s": 0.018, "Sn 5p": 0.28}}, "ground_state": {"method": "r²SCAN", "program": "our DFT code", "energy_above_hull_meV_per_atom": 86, "magnetic_order": "ferromagnetic", "kind_of_order_is_decided_in_this_method": false}, "notes_on_the_results": {"notes": ["Within 1.5 eV of the Fermi level the density of states, per eV and atom and averaged over about 0.1 eV, is highest (1.18) at the upper end of that range. Within 1.5 eV of the Fermi level it is lowest (0.51) at −0.10 eV.", "The remaining notes are on the crystal's structure and ground state.", "The magnetic order is undecided, since the lowest states are too close to rank with confidence."]}, "run_times": {"this_property": ["Our DFT code, r²SCAN single point with density of states (8 atoms, 240 k-points, 1,320-point k-mesh for the density of states, spin-polarised): 3.4 min on 16 vCPUs (Intel Xeon)."]}}